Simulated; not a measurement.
{"formula": "ZrSn2F8", "space_group": "C2/m", "property": "electric field gradients and quadrupole couplings", "method": {"name": "r²SCAN+rVV10", "program": "dft", "known_error": "In our tests on 74 crystals, 83 quadrupole couplings of various elements lay typically 10% from the measured ones, and within 25% four times in five, though small ones can be far off."}, "notes": ["The gradients are for atoms at rest. Vzz is the tensor's principal value of largest size. A coupling is the size of eQVzz/h, for the isotope's tabulated quadrupole moment Q (Stone, IAEA, INDC(NDS)-0833, 2021). A site's number counts its element's sites in the structure's order.", "Spin–orbit coupling is left out, which can move the gradients at and beside Sn. In our tests it moved some heavy elements' by next to nothing, and Bi's in Bi₂Se₃ by over half.", "The remaining notes are on the crystal's structure and ground state.", "The gap of a halide in r²SCAN+rVV10 is typically 25 to 35% too narrow, by our tests."], "caution": "Some of these results are doubtful; see the notes after them.", "structure": {"cell": {"a": 14.858, "b": 3.859, "c": 5.583, "beta": 112}, "sites": [["Zr", "2a", 0, 0, 0], ["Sn", "4i", 0.3248, 0, 0.3523], ["F", "4i", 0.0959, 0, 0.3922], ["F", "4i", 0.1278, 0, 0.9545], ["F", "4i", 0.2803, 0, 0.6779], ["F", "4i", 0.5013, 0, 0.7978]], "relaxed_in": "r²SCAN+rVV10", "starting_structure": "a calculated one from the Alexandria database"}, "values": {"sites": {"Zr": {"Vzz_1e21_V_per_m2": -12.3, "asymmetry": 0.66, "Vzz_axis": "along a (towards a neighbouring F)", "isotope": "91Zr", "quadrupole_coupling_size_MHz": 52.4, "highest_NQR_line_MHz": 14.7}, "Sn": {"Vzz_1e21_V_per_m2": -15.8, "asymmetry": 0.49}, "F1": {"Vzz_1e21_V_per_m2": 5.18, "asymmetry": 0.94}, "F2": {"Vzz_1e21_V_per_m2": 3.66, "asymmetry": 0.45}, "F3": {"Vzz_1e21_V_per_m2": 5.42, "asymmetry": 0.81}, "F4": {"Vzz_1e21_V_per_m2": 5.75, "asymmetry": 0.28}}}, "ground_state": {"method": "r²SCAN+rVV10", "program": "dft", "energy_above_hull_meV_per_atom": 75, "magnetic_order": "none"}, "notes_on_the_results": {"notes": ["Where the asymmetry is near 1, Vzz's sign and axis say little.", "The remaining notes are on the crystal's structure and ground state.", "Another structure of this formula, one from Alexandria in space group C2/m too but with its atoms arranged differently, lies 26 meV per atom below the crystal."]}, "run_times": {"this_property": ["r²SCAN+rVV10 single point with electric field gradients (11 atoms, 315 k-points): 7 s on 16 vCPUs (AMD EPYC)."]}}